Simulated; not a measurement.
{"formula": "PbCrPa2O8", "space_group": "Cmmm", "property": "effective masses", "method": {"name": "r²SCAN without spin–orbit coupling or phonons, as the bare bands' conductivity masses, averaged over each edge's carriers at 300 K", "program": "The DFT code and BoltzTraP2 26.3.1", "known_error": "We have no test on magnets or on f bands, whose masses depend strongly on the functional."}, "notes": ["A carrier's mass is the harmonic mean over directions.", "The distance to the next band is the least at one k-point, among the states within 0.1 eV of the edge.", "The moments are held in their order, which a real crystal may have lost at 300 K. Another order, even of nearly the same energy, can halve or double a heavy mass.", "The magnetic cell is 4 times as large as the crystal's primitive cell. That folds the bands, so the next band can be the same one, brought from another wavevector.", "In reality an actinide's 5f bands are much changed by spin–orbit coupling and by correlation, which are left out, so the figures for any edge that is made of them are only a rough guide.", "The remaining notes are on the crystal's structure and ground state.", "Few compounds of Pa have been made, so a missing competing phase is likelier than usual.", "r²SCAN can choose the wrong magnetic order, or give one to a crystal that really has none."], "caution": "Some of these results are doubtful; see the notes after them.", "structure": {"cell": {"a": 6.866, "b": 7.015, "c": 7.051}, "sites": [["Pb", "2a", 0, 0, 0], ["Cr", "2d", 0, 0, 0.5], ["Pa", "4l", 0, 0.5, 0.2596], ["O", "4i", 0, 0.3235, 0], ["O", "4j", 0, 0.2973, 0.5], ["O", "8o", 0.1913, 0, 0.2903]], "relaxed_in": "r²SCAN", "starting_structure": "a calculated one from the Alexandria database"}, "values": {"electron_mass_mₑ": 1.2, "electron_masses_by_direction_mₑ": {"along c": 0.8, "along b": 0.93, "along a": 4.1}, "electron_density_of_states_mass_mₑ": 1.9, "effective_density_of_conduction_states_at_300_K_per_cm3": 6.5e+19, "distance_to_the_next_conduction_band_of_its_spin_eV": 0.0, "hole_mass_mₑ": 1.1, "hole_masses_by_direction_mₑ": {"along c": 0.59, "along b": 1.2, "along a": 2.9}, "hole_density_of_states_mass_mₑ": 1.3, "effective_density_of_valence_states_at_300_K_per_cm3": 3.6e+19, "distance_to_the_next_valence_band_of_its_spin_eV": 0.28}, "ground_state": {"method": "r²SCAN", "program": "dft", "energy_above_hull_meV_per_atom": 185, "magnetic_order": "antiferromagnetic"}, "notes_on_the_results": {"notes": ["The gap of these bands, 0.12 eV, is well under HSE06's, 0.72, but HSE06 can overstate the gaps of such compounds, so either may be the nearer.", "The real crystal may be a metal, without these band edges.", "The remaining notes are on the crystal's structure and ground state.", "The ground state's band edges weren't searched for again with spin–orbit coupling, so its gap with that may be too wide.", "Without a U, the gap in r²SCAN of a compound with moments on an open d shell can be several times too narrow."]}, "run_times": {"this_property": ["r²SCAN single point with band energies, 8 runs (48 atoms, 128 k-points, spin-polarised): from 1.8 min (bands at 109 k-points) to 8.5 min (bands at 160 k-points) on 16 vCPUs, summing to 36 min.", "BoltzTraP2, band interpolation and Boltzmann transport (48 atoms, 8 bands, 374 irreducible k-points): 6 s on 4 vCPUs (AMD EPYC).", "Together these used 9.5 vCPU-hours."]}}